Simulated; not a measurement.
{"formula": "Ta3Nb3Ir2", "space_group": "R32", "property": "electric field gradients and quadrupole couplings", "method": {"name": "r²SCAN", "program": "dft", "known_error": "These runs use's own PAW data, which differ from the ground state's."}, "notes": ["The gradients are for atoms at rest. Vzz is the tensor's principal value of largest size. A coupling is the size of eQVzz/h, for the isotope's tabulated quadrupole moment Q (Stone, IAEA, INDC(NDS)-0833, 2021).", "Spin–orbit coupling is left out, which can move the gradients at and beside Ta and Ir. In our tests it moved some heavy elements' by next to nothing, and Bi's in Bi₂Se₃ by over half."], "caution": "Some of these results are doubtful; see the notes after them.", "values": {"sites": {"Ta": {"Vzz_1e21_V_per_m2": 16.1, "asymmetry": 0.0, "isotope": "181Ta", "quadrupole_coupling_size_MHz": 1231, "highest_NQR_line_MHz": 264}, "Nb": {"Vzz_1e21_V_per_m2": 7.61, "asymmetry": 0.0, "isotope": "93Nb", "quadrupole_coupling_size_MHz": 58.9, "highest_NQR_line_MHz": 9.81}, "Ir": {"Vzz_1e21_V_per_m2": -0.07, "asymmetry": 0.0, "Vzz_axis": "along c", "isotope": "191Ir", "quadrupole_coupling_size_MHz": 1.45, "highest_NQR_line_MHz": 0.724}}}, "structure": {"cell": {"a": 7.277, "c": 8.912}, "sites": [["Ta", "9d", 0.7503, 0, 0], ["Nb", "9e", 0.2503, 0, 0.5], ["Ir", "6c", 0, 0, 0.2482]], "relaxed_in": "r²SCAN", "starting_structure": "a calculated one from the Open Quantum Materials Database"}, "ground_state": {"method": "r²SCAN", "program": "dft", "energy_above_hull_meV_per_atom": 1, "magnetic_order": "none"}, "notes_on_the_results": {"notes": ["By Löwdin's projections in the DFT code, Ir's d orbitals hold 7.79 electrons, and dxy + dx²−y² − (dxz + dyz)/2 − dz² is 0.00, with z along the axis of Vzz. These counts move charge from anions to cations, so they compare only between sites with like neighbours, and to about 0.03 electron. A positive imbalance makes Vzz more positive, but uneven p orbitals, which aren't counted, often outweigh it.", "The gradient at Ir is less sure than the known error says.", "At Ta and Nb, a coarser mesh of k-points may change the gradient by up to a quarter, or by 0.04 × 10²¹ V/m² where it is small."]}, "run_times": {"this_property": ["r²SCAN single point with electric field gradients (8 atoms, 2,916 k-points): 4.3 min on 4 vCPUs (Intel Xeon).", "r²SCAN single point with electric field gradients on a coarser k-mesh as a check (8 atoms, 1,372 k-points): 63 s on 4 vCPUs (Intel Xeon).", "r²SCAN single point (8 atoms, 686 k-points): 24 s on 4 vCPUs (AMD EPYC).", "Together these used 23 vCPU-minutes."]}}